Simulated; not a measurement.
{"formula": "Ca4(CN2)N2", "space_group": "Pnma", "property": "point defect", "of": {"defect": "N vacancy", "site": ["N", "4c", 0.5003, 0.25, 0.6167]}, "method": {"name": "HSE06 supercell at one k-point, with the atoms held where r²SCAN left them after a search in PBEsol, and corrected for its size", "program": "VASP 6.6.1, with our DFT code for the band gap and the permittivities, and pydefect 0.10.1 for the correction", "known_error": "Seven anion vacancies' levels were 0.5 eV from measured ones on average."}, "notes": ["The remaining notes are on the crystal's structure and ground state.", "The gap in r²SCAN is typically 20 to 30% too narrow, by our tests."], "caution": "Some of these results are doubtful; see the notes after them.", "values": {"host_band_gap_eV": 2.79, "stable_charges": [2, 1, 0], "further_charges_may_be_stable": true, "transition_levels": [{"charges": "+2/+1", "above_valence_band_eV": 1.06, "below_conduction_band_eV": 1.73}, {"charges": "+1/0", "above_valence_band_eV": null, "below_conduction_band_eV": null}]}, "structure": {"cell": {"a": 11.414, "b": 3.555, "c": 13.841}, "sites": [["Ca", "4c", 0.1133, 0.25, 0.1718], ["Ca", "4c", 0.1403, 0.25, 0.7605], ["Ca", "4c", 0.3764, 0.25, 0.8845], ["Ca", "4c", 0.3797, 0.25, 0.46], ["C", "4c", 0.3603, 0.25, 0.0873], ["N", "4c", 0.2332, 0.25, 0.3154], ["N", "4c", 0.2672, 0.25, 0.0423], ["N", "4c", 0.4543, 0.25, 0.1318], ["N", "4c", 0.5003, 0.25, 0.6167]], "relaxed_in": "r²SCAN", "starting_structure": "a calculated one from the Materials Project"}, "ground_state": {"method": "r²SCAN", "program": "our DFT code", "energy_above_hull_meV_per_atom": 0, "magnetic_order": "none"}, "notes_on_the_results": {"notes": ["Charges from +3 to +1 were calculated, in a supercell of 108 atoms whose images lie 10.7 Å apart. There, at one mean-value k-point, away from Γ, VASP relaxed seven defect structures with PBEsol, and then, with r²SCAN, the best at each charge that the defect held. A relaxation stops, often at its first step in the second functional, once it is predicted to gain under 4 meV more in the first or 8 meV in the second, and that gain is counted. One that runs out of steps may have up to 50 meV left. The size correction (after Kumagai and Oba) uses a static permittivity of 14.1 to 16.0 by axis. Of three sites it is on the one that is lowest at a charge of +3, by 1.10 and 1.11 eV in PBEsol. Its other charges were started only there, and on another site its levels may differ. Of the four sites that N has, only three were calculated.", "VASP then ran HSE06 on three of the defect's structures and on the perfect cell, with the atoms held. Those are the states that were stable in r²SCAN or might become so, and the hybrid hasn't tested any other charge. The valence-band top is the perfect cell's highest level, moved by r²SCAN's step from its k-point to the true top, and the gap of 2.8 eV is HSE06's by our DFT code.", "As the Fermi level rises through the gap, the defect's charge seems to go from +2 to +1, then 0. (+2/+1) lies 1.06 eV above the valence-band top and 1.73 eV below the conduction-band bottom. (+1/0) isn't settled: at a charge of 0, its electron might trap itself in so polar a crystal, and no distortion that would trap it was calculated. It isn't known whether the defect can turn negative.", "Counting from the valence-band top, the study from r²SCAN's energies, in the same gap, has (+2/+1) at 1.17 eV; (+1/0) not settled.", "At a charge of +2, with one unpaired electron and 44% of the atoms' spin on three Ca, its 6 nearest Ca (at first 2.33 to 2.57 Å away) move about 0.15 Å outwards. At a charge of +1, its 6 nearest Ca (at first 2.33 to 2.57 Å away) move about 0.1 Å outwards.", "The study in r²SCAN has these doubts, which the hybrid hasn't tested. A separate search, for the crystal's doping limits, found this defect lower, with a formation energy at the valence-band top of 3.81 eV at a charge of −1 and 6.69 eV at −2, though perhaps on another site. So a stable charge or a level may be missing or wrong here.", "HSE06 often makes so wide a gap too narrow, by a few tenths of an eV or, in the widest, by over 2 eV, so levels may lie further from one edge or both than is given, and one just inside the true gap may be missed."]}, "run_times": {"this_property": ["Our DFT code, r²SCAN single point (36 atoms, 20 k-points): 26 s on 4 vCPUs (Intel Xeon Platinum 8259CL).", "Our DFT code, HSE06 single point with band energies (36 atoms, 24 k-points, bands at 1 k-point): 2.7 min on 32 vCPUs (Intel Xeon).", "Our DFT code, r²SCAN single point with band energies (36 atoms, 48 k-points, bands at 4 k-points): 22 s on 4 vCPUs (AMD EPYC 9R45).", "Our DFT code, r²SCAN DFPT Γ-point phonons, permittivity and Born charges with their ground state (36 atoms, 28 k-points, further k-points of its own for the field's response): 89 s on 16 vCPUs (AMD EPYC).", "pydefect, finite-size charge corrections, 13 runs: 2 to 3 s each on 4 vCPUs, summing to 29 s.", "Its runs, timed or not, include those on the perfect crystal, and the semilocal search for the defect's structures."]}}